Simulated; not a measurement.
{"formula": "Ce6Si4S17", "space_group": "P-1", "property": "a calculation that gave no result", "of": "the band gap in LAK, TASK, mTASK or HLE17, semilocal stand-ins for a hybrid", "method": {"name": "a meta-GGA made for gaps, starting from the crystal as relaxed in r²SCAN", "program": "VASP 6.6.1", "settings": {"functional": "TASK"}, "in_general": "Each meta-GGA is self-consistent on the ground state's structure and magnetic order, without spin–orbit coupling. Against measured gaps, our mean signed errors for s–p semiconductors and for insulators over 4.5 eV were: TASK +0.1 and −0.5 eV, mTASK +0.4 and +0.5, LAK −0.2 and −2.4, HLE17 −0.3 and −1.7, and r²SCAN −0.6 and −2.5. All were low for oxides with empty d shells, and TASK averaged −0.7 in oxides and fluorides. VASP gives the levels, and our own scripts find the band edges. Any check in GPAW calls Libxc through a wrapper of our own for LAK and HLE17, and makes some of its PAW files afresh."}, "notes": ["Its times may leave out other runs that it had begun."], "structure": {"cell": {"a": 9.004, "b": 10.058, "c": 14.372, "alpha": 82.14, "beta": 86.82, "gamma": 89.3}, "sites": [["Ce", "2i", 0.0209, 0.2692, 0.4591], ["Ce", "2i", 0.0826, 0.5804, 0.1668], ["Ce", "2i", 0.1057, 0.8827, 0.8176], ["Ce", "2i", 0.3311, 0.9124, 0.342], ["Ce", "2i", 0.3686, 0.5671, 0.6759], ["Ce", "2i", 0.4472, 0.2376, 0.0009], ["Si", "2i", 0.231, 0.9384, 0.0985], ["Si", "2i", 0.2488, -0.0021, 0.5842], ["Si", "2i", 0.2513, 0.5589, 0.9241], ["Si", "2i", 0.2741, 0.5586, 0.3938], ["S", "2i", 0.0101, 0.8737, 0.1141], ["S", "2i", 0.0152, 0.9934, 0.6232], ["S", "2i", 0.0424, 0.6474, 0.9524], ["S", "2i", 0.0696, 0.6445, 0.7219], ["S", "2i", 0.1063, 0.7003, 0.3456], ["S", "2i", 0.1861, 0.4819, 0.5314], ["S", "2i", 0.2482, 0.1133, 0.1667], ["S", "2i", 0.2568, 0.3858, 0.8521], ["S", "2i", 0.2945, 0.8072, 0.5408], ["S", "2i", 0.2983, 0.4112, 0.3039], ["S", "2i", 0.3084, 0.1316, 0.4632], ["S", "2i", 0.3212, 0.9814, 0.9572], ["S", "2i", 0.3395, 0.4999, 0.0569], ["S", "2i", 0.3557, 0.0256, 0.7061], ["S", "2i", 0.3666, 0.7839, 0.1657], ["S", "2i", 0.3833, 0.7097, 0.8402], ["S", "2i", 0.4809, 0.6539, 0.3943]], "relaxed_in": "r²SCAN", "starting_structure": "a measured one from the Crystallography Open Database"}, "notes_on_the_results": {"notes": ["It was stopped before it finished."]}, "run_times": {"this_calculation": ["VASP, TASK ground state and band-edge search, including its r²SCAN start, unfinished (54 atoms, 18 k-points, spin-polarised): 8.0 h on 60 vCPUs (AMD EPYC)."]}}